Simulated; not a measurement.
{"formula": "C6H6Br2Cl2CuN4", "space_group": "P2_1/c", "property": "band gap", "method": {"name": "HSE06, without phonons or spin–orbit coupling", "program": "dft", "known_error": "In our tests on 44 magnetic insulators of 3d metals, HSE06 missed the measured gap, mostly an edge of absorption, by 0.7 eV on average, and was usually too wide."}, "notes": ["The least direct gap is taken within one spin.", "Excitations within a partly filled d shell can absorb light far below this gap.", "Coordinates of k are in the reciprocal axes of the conventional cell.", "The remaining notes are on the crystal's structure and ground state.", "Another structure of this formula may hold other molecules, as an isomer does, and then isn't a form of the same compound.", "r²SCAN binds monovalent Cu in halides too weakly against divalent Cu and the metal, by 0.3 to 0.5 eV for each Cu atom in our tests against measurement. So it makes the real CuCl, CuBr and CuI unstable, and halides with less Cu too stable.", "r²SCAN+rVV10 can choose the wrong magnetic order, or give one to a crystal that really has none."], "caution": "The crystal's structure or ground state is in some doubt; see the notes after the results.", "structure": {"cell": {"a": 3.742, "b": 14.991, "c": 9.765, "beta": 93.71}, "sites": [["Cu", "2a", 0, 0, 0], ["C", "4e", 0.0318, 0.1959, 0.7064], ["C", "4e", 0.145, 0.6325, 0.8754], ["C", "4e", 0.1774, 0.5568, 0.7939], ["N", "4e", 0.0279, 0.573, 0.6685], ["N", "4e", 0.096, 0.1571, 0.8292], ["H", "4e", 0.1146, 0.2366, 0.186], ["H", "4e", 0.234, 0.18, 0.9155], ["H", "4e", 0.3006, 0.4935, 0.8186], ["Br", "4e", 0.3076, 0.6439, 0.0596], ["Cl", "4e", 0.4259, 0.0997, 0.1003]], "relaxed_in": "r²SCAN+rVV10", "starting_structure": "a measured one from the Crystallography Open Database"}, "values": {"band_gap_eV": 2.99, "gap_type": "indirect", "valence_top_at": "Γ", "conduction_bottom_at": "zone-boundary point k = (0.5, 0, −0.5)", "least_direct_gap_eV": 3.02, "least_direct_gap_at": "Γ", "sizes_of_the_largest_moments_within_atomic_spheres_μB": {"Cu": 0.71}}, "ground_state": {"method": "r²SCAN+rVV10", "program": "dft", "energy_above_hull_meV_per_atom": 289, "band_gap_eV": 1.29, "magnetic_order": "ferromagnetic", "kind_of_order_is_decided_in_this_method": false}, "notes_on_the_results": {"notes": ["Both edges belong to the minority spin.", "The remaining notes are on the crystal's structure and ground state.", "Its volume ends 5% smaller than in the measured structure from which it began. The calculation leaves out thermal and zero-point expansion.", "Another structure of this formula, in space group C2/c, lies 57 meV per atom below the crystal.", "The magnetic order is undecided, since the lowest states are too close to rank with confidence.", "The gap depends on the order: in r²SCAN+rVV10 and on the same k-points, another state, with opposed spins and no net moment, has a gap that is 0.15 eV wider."]}, "run_times": {"this_property": ["HSE06 single point with band energies (42 atoms, 20 k-points, bands at 7 k-points, spin-polarised): 66 s on 32 vCPUs (AMD EPYC)."]}}